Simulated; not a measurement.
{"formula": "K2TiF5", "space_group": "Pnma", "property": "phonon spectrum", "method": {"name": "harmonic phonons by finite displacements in r²SCAN+U", "program": "The DFT code for the forces and phonopy 4.13 for the interpolation, with our own scripts for the force constants and sums", "known_error": "In our tests of r²SCAN on magnetic insulators, mostly with a U, the highest optical frequency at Γ, without any longitudinal shift, was typically 1% from the measured one and at worst 35% (17 crystals), and the entropy, which lacks the spins' part, up to 22% too low (4)."}, "notes": ["The force constants are from frozen waves at 8 distinct wavevectors, on a superlattice that is at least 11 Å across.", "The LO–TO splitting is from Born charges and ε∞ found by perturbation theory with PBEsol+U, on the crystal as relaxed in PBEsol+U, with a U of 4 eV on Ti, so the longitudinal modes and the highest frequency are less sure than the rest.", "The optical frequencies at Γ are without the shift of the longitudinal modes.", "The sums over the modes are given whether or not the crystal survives to each temperature, and leave out anharmonicity, thermal expansion and the spins' part.", "An instability between the calculated wavevectors could be missed, as could a weak one to a uniform strain.", "The Debye temperature is that of a Debye spectrum with the same mean frequency, and can lie far from the usual one, which rests on the sound waves.", "The dispersion's lines are in the reciprocal axes of the conventional cell, and run from Γ up to the wave that doubles the primitive cell. A point with * is interpolated, which is least sure for the lowest branches, and can make a real mode imaginary. At ζ = 0 the longitudinal modes have their shift for that direction. Only the lowest and the highest modes are listed, and … stands for the rest.", "Wavevectors q are in the reciprocal axes of the conventional cell.", "The remaining notes are on the crystal's structure and ground state.", "In our tests on five chlorides and bromides, the gap in r²SCAN with a U was up to 1.5 eV too narrow. We have tested no fluoride, whose gap may be several eV too narrow.", "r²SCAN+U can choose the wrong magnetic order, or give one to a crystal that really has none.", "A U can give moments to a compound with one d electron that really has none, as it does the metal SrVO₃, and VO₂, whose ions really pair."], "caution": "The crystal's structure or ground state is in some doubt; see the notes after the results.", "values": {"has_imaginary_modes": false, "highest_frequency_cm-1": 634, "optical_frequencies_at_gamma_cm-1": [51, 63, 70, 70, 76, 77, 85, 87, 87, 91, 92, 94, 98, 100, 100, 103, 103, 107, 115, 116, 118, 118, 119, 121, 123, 123, 123, 131, 134, 134, 136, 137, 139, 141, 150, 150, 152, 153, 158, 160, 164, 172, 172, 175, 177, 180, 189, 190, 192, 193, 200, 202, 205, 208, 213, 221, 224, 224, 226, 227, 232, 235, 249, 253, 253, 266, 273, 273, 284, 284, 288, 388, 399, 400, 425, 427, 436, 438, 445, 458, 465, 472, 473, 478, 503, 516, 520, 521, 523, 543, 549, 551, 585], "highest_longitudinal_frequency_at_gamma_cm-1": 634, "frequencies_at_zone_boundary_cm-1": {"q = (0, 0, 1/2)": [31, 31, 39, 39, 65, 65, 75, 75, 85, 85, 87, 87, 89, 89, 95, 95, 101, 101, 107, 107, 107, 107, 116, 116, 117, 117, 123, 123, 124, 124, 134, 134, 135, 135, 139, 139, 149, 149, 154, 154, 157, 157, 165, 165, 171, 171, 183, 183, 188, 188, 193, 193, 194, 194, 202, 202, 215, 215, 220, 220, 223, 223, 233, 233, 242, 242, 253, 253, 270, 270, 279, 279, 286, 286, 393, 393, 412, 412, 433, 433, 438, 438, 467, 467, 476, 476, 516, 516, 518, 518, 521, 521, 550, 550, 585, 585], "q = (0, 1/2, 0)": [46, 46, 55, 55, 62, 62, 77, 77, 86, 86, 87, 87, 94, 94, 97, 97, 101, 101, 111, 111, 114, 114, 114, 114, 117, 117, 118, 118, 123, 123, 129, 129, 131, 131, 137, 137, 147, 147, 151, 151, 154, 154, 155, 155, 175, 175, 183, 183, 192, 192, 194, 194, 199, 199, 207, 207, 209, 209, 215, 215, 224, 224, 235, 235, 261, 261, 261, 261, 265, 265, 267, 267, 350, 350, 360, 360, 394, 394, 407, 407, 459, 459, 467, 467, 477, 477, 493, 493, 530, 530, 553, 553, 553, 553, 565, 565], "q = (0, 1/2, 1/2)": [57, 57, 60, 60, 66, 66, 66, 66, 83, 83, 94, 94, 95, 95, 99, 99, 101, 101, 108, 108, 108, 108, 115, 115, 117, 117, 123, 123, 124, 124, 124, 124, 130, 130, 140, 140, 141, 141, 145, 145, 158, 158, 167, 167, 179, 179, 181, 181, 184, 184, 192, 192, 202, 202, 206, 206, 209, 209, 213, 213, 228, 228, 231, 231, 260, 260, 260, 260, 267, 267, 269, 269, 354, 354, 355, 355, 398, 398, 402, 402, 456, 456, 460, 460, 488, 488, 500, 500, 531, 531, 547, 547, 558, 558, 563, 563], "q = (1/2, 0, 1/2)": [58, 58, 66, 66, 70, 70, 71, 71, 85, 85, 87, 87, 90, 90, 95, 95, 100, 100, 101, 101, 110, 110, 115, 115, 116, 116, 121, 121, 129, 129, 134, 134, 134, 134, 138, 138, 144, 144, 151, 151, 156, 156, 159, 159, 166, 166, 174, 174, 174, 174, 190, 190, 193, 193, 206, 206, 221, 221, 222, 222, 230, 230, 231, 231, 242, 242, 258, 258, 274, 274, 277, 277, 291, 291, 391, 391, 413, 413, 427, 427, 435, 435, 464, 464, 475, 475, 488, 488, 527, 527, 535, 535, 550, 550, 606, 606], "q = (1/2, 0, 0)": [60, 60, 63, 63, 66, 66, 79, 79, 80, 80, 86, 86, 87, 87, 93, 93, 100, 100, 105, 105, 106, 106, 114, 114, 115, 115, 123, 123, 128, 128, 128, 128, 139, 139, 139, 139, 144, 144, 152, 152, 156, 156, 160, 160, 162, 162, 172, 172, 184, 184, 191, 191, 193, 193, 209, 209, 220, 220, 221, 221, 228, 228, 230, 230, 240, 240, 258, 258, 275, 275, 277, 277, 290, 290, 390, 390, 406, 406, 428, 428, 433, 433, 468, 468, 475, 475, 499, 499, 527, 527, 534, 534, 550, 550, 603, 603], "q = (1/2, 1/2, 0)": [66, 66, 66, 66, 75, 75, 75, 75, 80, 80, 80, 80, 95, 95, 95, 95, 106, 106, 106, 106, 111, 111, 111, 111, 121, 121, 121, 121, 128, 128, 128, 128, 136, 136, 136, 136, 142, 142, 142, 142, 157, 157, 157, 157, 169, 169, 169, 169, 191, 191, 191, 191, 202, 202, 202, 202, 216, 216, 216, 216, 232, 232, 232, 232, 260, 260, 260, 260, 268, 268, 268, 268, 354, 354, 354, 354, 398, 398, 398, 398, 453, 453, 453, 453, 484, 484, 484, 484, 552, 552, 552, 552, 569, 569, 569, 569], "q = (1/2, 1/2, 1/2)": [66, 66, 66, 66, 75, 75, 75, 75, 85, 85, 85, 85, 95, 95, 95, 95, 104, 104, 104, 104, 110, 110, 110, 110, 118, 118, 118, 118, 129, 129, 129, 129, 136, 136, 136, 136, 143, 143, 143, 143, 157, 157, 157, 157, 168, 168, 168, 168, 190, 190, 190, 190, 202, 202, 202, 202, 216, 216, 216, 216, 231, 231, 231, 231, 259, 259, 259, 259, 270, 270, 270, 270, 354, 354, 354, 354, 400, 400, 400, 400, 456, 456, 456, 456, 476, 476, 476, 476, 553, 553, 553, 553, 570, 570, 570, 570]}, "dispersion_cm-1": {"(ζ, 0, 0)": {"ζ = 0": [0, 0, 0, 51, 63, 70, 70, 76, 77, 85, 87, 88, 91, 92, 94, 98, 100, 100, "…", 543, 548, 549, 551, 634], "ζ = 1/4*": [32, 36, 58, 60, 66, 70, 71, 75, 76, 81, 87, 88, 89, 93, 97, "…", 536, 550, 551, 569, 624], "ζ = 1/2": [60, 60, 63, 63, 66, 66, 79, 79, 80, 80, 86, 86, 87, 87, 93, 93, 100, 100, 105, 105, 106, 106, 114, 114, 115, 115, 123, 123, 128, 128, "…", 499, 499, 527, 527, 534, 534, 550, 550, 603, 603]}, "(0, ζ, 0)": {"ζ = 0": [0, 0, 0, 51, 63, 70, 70, 76, 77, 87, 87, 91, 91, 92, 94, 98, 100, 100, 103, "…", 543, 549, 551, 557, 585], "ζ = 1/4*": [23, 26, 58, 62, 66, 67, 71, 77, 79, 81, 88, 88, 89, 94, 94, 98, "…", 539, 554, 557, 562, 576], "ζ = 1/2": [46, 46, 55, 55, 62, 62, 77, 77, 86, 86, 87, 87, 94, 94, 97, 97, 101, 101, 111, 111, 114, 114, 114, 114, 117, 117, 118, 118, 123, 123, "…", 493, 493, 530, 530, 553, 553, 553, 553, 565, 565]}, "(0, 0, ζ)": {"ζ = 0": [0, 0, 0, 51, 65, 70, 70, 76, 77, 85, 87, 87, 91, 92, 94, 98, 100, 100, 103, "…", 526, 549, 551, 581, 585], "ζ = 1/4*": [16, 20, 35, 44, 55, 73, 76, 76, 79, 82, 86, 90, 92, 94, 96, "…", 523, 549, 550, 583, 586], "ζ = 1/2": [31, 31, 39, 39, 65, 65, 75, 75, 85, 85, 87, 87, 89, 89, 95, 95, 101, 101, 107, 107, 107, 107, 116, 116, 117, 117, 123, 123, 124, 124, "…", 516, 516, 518, 518, 521, 521, 550, 550, 585, 585]}}, "density_of_states": {"bin_width_cm-1": 40, "percent_of_modes": [1, 8, 19, 17, 11, 11, 8, 2, 1, 3, 3, 6, 2, 6, 2, 0]}, "mean_frequency_cm-1": 231, "mean_frequency_by_element_cm-1": {"K": 122, "Ti": 319, "F": 257}, "debye_temperature_of_the_mean_frequency_K": 444, "widest_gap_cm-1": 0, "zero_point_energy_meV_per_atom": 43.0, "vibrational_free_energy_meV_per_atom": {"50 K": 43, "100 K": 39, "200 K": 23, "298 K": -2, "600 K": -121, "1000 K": -337}, "vibrational_entropy_J_per_K_mol_atoms": {"50 K": 2.8, "100 K": 9.4, "200 K": 20.8, "298 K": 29.1, "600 K": 45.3, "1000 K": 57.8}, "isochoric_heat_capacity_J_per_K_mol_atoms": {"50 K": 6.1, "100 K": 13.1, "200 K": 19.4, "298 K": 21.9, "600 K": 24.1, "1000 K": 24.6}, "isochoric_specific_heat_at_298_K_J_per_g_K": 0.793, "mean_on_site_force_constant_N_per_m": {"K": 39, "Ti": 377, "F": 99}, "rms_displacement_along_one_axis_at_298_K_Å": {"K": 0.137, "Ti": 0.094, "F": 0.139}, "rms_displacement_along_one_axis_at_0_K_Å": {"K": 0.063, "Ti": 0.043, "F": 0.071}, "rms_displacement_by_axis_at_298_K_Å": {"K": {"a": 0.123, "b": 0.142, "c": 0.145}, "Ti": {"a": 0.099, "b": 0.085, "c": 0.096}, "F": {"a": 0.137, "b": 0.133, "c": 0.147}}}, "structure": {"cell": {"a": 5.969, "b": 7.561, "c": 10.755}, "sites": [["K", "4c", 0.0146, 0.25, 0.3598], ["K", "4c", 0.418, 0.25, 0.7963], ["Ti", "4a", 0, 0, 0], ["F", "4c", 0.1253, 0.25, 0.9893], ["F", "8d", 0.1239, 0.5285, 0.8283], ["F", "8d", 0.2175, 0.0668, 0.5692]], "relaxed_in": "r²SCAN+U (U = 1.4 eV on Ti)", "starting_structure": "a calculated one from the Materials Project"}, "ground_state": {"method": "r²SCAN+U", "program": "dft", "energy_above_hull_meV_per_atom": 10, "magnetic_order": "ferromagnetic", "kind_of_order_is_decided_in_this_method": false}, "notes_on_the_results": {"notes": ["The zone's boundary is listed only where a wave doubles the cell. The softest mode there has 46% of its kinetic energy on F, 33% on K and 20% on Ti, and moves the atoms mostly along b. F moves furthest.", "The spectrum has no gap wider than 6 cm⁻¹.", "The forces are those of its calculated ferromagnetic order at 0 K.", "The remaining notes are on the crystal's structure and ground state.", "The magnetic order is undecided, since the lowest states are too close to rank with confidence."]}, "run_times": {"this_property": ["r²SCAN+U single point, 122 runs (spin-polarised): from 39 s (32 atoms, 64 k-points) to 4.1 min (64 atoms, 32 k-points) on 16 vCPUs, summing to 5.1 h.", "PBEsol+U single point, 2 runs (32 atoms, 24 k-points, spin-polarised): 29 to 31 s each on 4 vCPUs (AMD EPYC).", "PBEsol+U single point (32 atoms, 80 k-points, spin-polarised): 25 s on 16 vCPUs (AMD EPYC).", "PBEsol+U search for the lowest filling of the orbitals (32 atoms, 8 k-points, spin-polarised, light settings): 6.9 min on 4 vCPUs (AMD EPYC).", "PBEsol+U relaxation (32 atoms, 24 k-points, spin-polarised, 6 steps): 24 s on 16 vCPUs (AMD EPYC).", "PBEsol+U single point with band energies, 2 runs (32 atoms, 80 k-points, spin-polarised): 21 s (bands at 4 k-points) and 47 s (bands at 57 k-points) on 16 vCPUs (AMD EPYC).", "PBEsol+U DFPT permittivity and Born charges with their ground state (32 atoms, 24 k-points, further k-points of its own for the field's response, spin-polarised): 3.1 min on 16 vCPUs (AMD EPYC).", "phonopy, phonon spectrum and thermal properties from given force constants (32 atoms): 7 s on 4 vCPUs (AMD EPYC).", "phonopy, phonon density of states from given force constants (32 atoms): 3 s on 4 vCPUs (Intel Xeon).", "phonopy, phonon dispersion from given force constants (32 atoms): 2 s on 4 vCPUs (Intel Xeon).", "Together these used 84 vCPU-hours."]}}